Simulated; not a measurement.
{"formula": "Y8SiTe3Se3", "space_group": "R-3m", "property": "vacancy", "of": {"defect": "Te vacancy", "charge": 0}, "method": {"name": "r²SCAN+rVV10 supercell, relaxed in a fixed cell", "program": "dft", "known_error": "In 25 pure metals the vacancy's energy was 0.3 eV from the measured one on average and up to 1.1 eV off; no alloy or metallic compound was checked, and of magnetic compounds only two oxides, whose O vacancies were 0.3 and 0.9 eV too high."}, "notes": ["It is in a supercell of 60 atoms that repeats every 11.8 Å.", "Its cell was run without spin, so no moment was looked for.", "In the compound the chemical potential of Te is at most its element's, and wherever it is lower, the vacancy costs less by as much.", "The values leave out spin–orbit coupling."], "values": {"formation_energy_with_its_atom_put_in_its_element_eV": 4.02, "the_same_with_no_atom_moved_eV": 4.12, "element_as": "trigonal Te (space group P3_121)", "change_of_net_moment_muB": null}, "structure": {"cell": {"a": 8.28, "c": 20.872}, "sites": [["Y", "6c", 0, 0, 0.2609], ["Y", "18h", 0.1638, 0.8362, 0.0738], ["Si", "3a", 0, 0, 0], ["Te", "9d", 0.5, 0, 0.5], ["Se", "9e", 0.5, 0, 0]], "relaxed_in": "r²SCAN+rVV10", "starting_structure": "a calculated one from the Alexandria database"}, "ground_state": {"method": "r²SCAN+rVV10", "program": "dft", "energy_above_hull_meV_per_atom": 63, "magnetic_order": "none"}, "notes_on_the_results": {"notes": ["Relaxing moves the nearest atoms: 6 Y by 0.09 Å inwards.", "A learned potential (PET-OMat) gave DFT its first guess. It also pushed the atoms around this vacancy to look for other minima, and the lowest that it reached in that way led DFT to the same energy as another starting structure."]}, "run_times": {"this_property": ["The learned potential PET-OMat, relaxations of a supercell with a vacancy (59 atoms, 1 defect position): 35 s on 16 vCPUs (AMD EPYC).", "r²SCAN+rVV10 relaxation in a fixed cell, 3 runs (3×3×3 k-mesh): from 44 s (59 atoms, 4 steps) to 3.7 min (59 atoms, 9 steps) on 16 vCPUs, summing to 5.2 min.", "r²SCAN+rVV10 single point, 3 runs: from 22 s (15 atoms, 432 k-points) to 1.9 min (59 atoms, 3×3×3 k-mesh) on 16 vCPUs, summing to 3.8 min.", "r²SCAN+rVV10 single point (15 atoms, 108 k-points): 26 s on 4 vCPUs (Intel Xeon).", "Together these used 2.6 vCPU-hours.", "Its runs, timed or not, include those on the perfect crystal, but not any shared ones behind its element's energy."]}}